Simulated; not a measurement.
{"formula": "Fe2P", "space_group": "P-62m", "property": "the elastic constants, and the bulk, shear and Young's moduli", "method": {"name": "small strains, starting from the crystal as relaxed in optB86b-vdW", "program": "VASP 6.6.1", "run_in": "optB86b-vdW", "as_run": ["VASP strained the relaxed crystal, in optB86b-vdW."], "in_general": "The cell is strained slightly along each independent direction, its atoms are relaxed, and the elastic constants are read from the stresses, in the ground state's own method and magnetic order. The moduli are Hill's means for a dense polycrystal at 0 K. They say how a perfect crystal gives at first, and nothing of when it yields or breaks. Our DFT code, VASP or ABINIT gives the forces and stresses, and our own scripts fit the constants to them. Outside our DFT code they also relax the atoms, and they correct VASP's stress for its cutoff."}, "notes": ["VASP strained the relaxed crystal, in optB86b-vdW."], "values": {"bulk_modulus_in_GPa": 223, "shear_modulus_in_GPa": 89, "Young's_modulus_in_GPa": 236}, "structure": {"cell": {"a": 5.761, "c": 3.424}, "sites": [["Fe", "3f", 0.4098, 0, 0], ["Fe", "3g", 0.7433, 0, 0.5], ["P", "1a", 0, 0, 0], ["P", "2d", "1/3", "2/3", 0.5]], "relaxed_in": "optB86b-vdW", "starting_structure": "a measured one from the Crystallography Open Database"}, "notes_on_the_results": {"notes": ["Elastic constants in GPa (atoms relaxed under strains of about 2%, x along a and y in the plane of a and b): C₁₁ = 333, C₁₂ = 139, C₁₃ = 190, C₃₃ = 302, C₄₄ = 107.", "A polycrystal, by Hill's mean: bulk modulus 223 GPa, shear modulus 89.0 GPa, Young's modulus 236 GPa, Poisson's ratio 0.32."]}, "run_times": {"this_calculation": ["The learned potential PET-OMat, finite-difference Hessian to precondition DFT's relaxation, 5 runs (9 atoms): 10 to 12 s each on 4 vCPUs (AMD EPYC), summing to 56 s.", "VASP, optB86b-vdW relaxation in a fixed cell for the elastic constants, 5 runs (9 atoms, 1,700 k-points, spin-polarised): from 8.1 min (2 steps) to 1.9 h (4 steps) on 16 vCPUs, summing to 4.0 h.", "Together these used 64 vCPU-hours."]}}